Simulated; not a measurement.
{"formula": "Zn2(PO4)(OH)", "space_group": "P-1", "property": "phonon spectrum", "method": {"name": "harmonic phonons by finite displacements in r²SCAN", "program": "The DFT code for the forces and phonopy 4.13 for the interpolation, with our own scripts for the force constants and sums", "known_error": "In our tests of r²SCAN on insulators without moments, the highest optical frequency at Γ, without any longitudinal shift, was typically 1.3% from the measured one (91 crystals) and the entropy at 298 K 1.2% (62), with nine in ten within about 6 and 4%, but one soft polar mode was 30% too low."}, "notes": ["The force constants are from frozen waves at 8 distinct wavevectors, on a superlattice that is at least 11 Å across.", "The LO–TO splitting is from Born charges and ε∞ found by perturbation theory with r²SCAN.", "The sums over the modes are given whether or not the crystal survives to each temperature, and leave out anharmonicity and thermal expansion.", "An instability between the calculated wavevectors could be missed, as could a weak one to a uniform strain.", "The Debye temperature is that of a Debye spectrum with the same mean frequency, and can lie far from the usual one, which rests on the sound waves.", "The dispersion's lines are in the reciprocal axes of the conventional cell, and run from Γ up to the wave that doubles the primitive cell. A point with * is interpolated, which is least sure for the lowest branches, and can make a real mode imaginary. At ζ = 0 the longitudinal modes have their shift for that direction.", "Wavevectors q are in the reciprocal axes of the conventional cell.", "The remaining notes are on the crystal's structure and ground state.", "The gap in r²SCAN is typically 20 to 30% too narrow, by our tests."], "values": {"has_imaginary_modes": false, "highest_frequency_cm-1": 3637, "optical_frequencies_at_gamma_cm-1": [93, 95, 110, 126, 132, 136, 155, 159, 176, 180, 193, 199, 211, 218, 254, 257, 269, 300, 308, 319, 340, 348, 349, 383, 395, 429, 450, 458, 463, 515, 516, 575, 579, 589, 599, 599, 600, 804, 807, 893, 903, 947, 954, 974, 1004, 1004, 1048, 1066, 1075, 3621, 3634], "frequencies_at_zone_boundary_cm-1": {"q = (0, 0, 1/2)": [41, 63, 94, 94, 99, 116, 117, 141, 143, 149, 166, 179, 183, 202, 209, 222, 230, 243, 244, 270, 301, 302, 319, 336, 340, 348, 386, 397, 437, 460, 460, 484, 508, 510, 579, 580, 595, 597, 609, 613, 804, 816, 903, 908, 947, 958, 992, 1003, 1024, 1050, 1078, 1096, 3628, 3633], "q = (1/2, 0, 1/2)": [50, 84, 88, 99, 107, 111, 111, 147, 152, 166, 170, 176, 188, 193, 207, 210, 230, 251, 256, 274, 284, 288, 318, 326, 346, 371, 389, 403, 430, 442, 465, 481, 502, 514, 571, 575, 587, 596, 615, 622, 804, 813, 900, 906, 943, 964, 982, 997, 1042, 1058, 1062, 1110, 3628, 3636], "q = (1/2, 0, 0)": [65, 70, 83, 84, 104, 112, 131, 141, 145, 147, 181, 181, 188, 189, 199, 218, 231, 245, 256, 274, 289, 290, 322, 331, 352, 358, 389, 402, 428, 437, 457, 493, 495, 518, 571, 580, 592, 599, 607, 619, 804, 819, 891, 917, 947, 967, 995, 1000, 1049, 1060, 1076, 1076, 3625, 3637], "q = (1/2, 1/2, 1/2)": [68, 78, 99, 114, 117, 123, 133, 138, 156, 157, 161, 167, 190, 191, 207, 216, 242, 244, 273, 275, 285, 297, 314, 325, 350, 352, 383, 396, 434, 448, 459, 485, 498, 504, 573, 574, 600, 603, 608, 617, 801, 810, 902, 907, 958, 960, 970, 986, 1017, 1060, 1092, 1109, 3626, 3636], "q = (0, 1/2, 0)": [69, 71, 89, 97, 110, 116, 125, 136, 145, 161, 170, 187, 193, 198, 207, 214, 249, 253, 263, 266, 301, 308, 314, 324, 342, 358, 388, 399, 440, 443, 458, 475, 487, 534, 581, 582, 596, 597, 600, 610, 804, 809, 889, 913, 944, 967, 978, 1006, 1009, 1046, 1070, 1137, 3622, 3634], "q = (0, 1/2, 1/2)": [79, 81, 95, 95, 123, 126, 130, 136, 142, 149, 162, 164, 182, 185, 212, 223, 249, 250, 254, 275, 304, 310, 319, 320, 340, 349, 386, 398, 442, 456, 469, 473, 503, 518, 577, 579, 582, 596, 611, 613, 804, 811, 898, 908, 949, 954, 971, 1000, 1020, 1025, 1098, 1131, 3625, 3634], "q = (1/2, 1/2, 0)": [79, 79, 97, 102, 111, 112, 122, 134, 148, 155, 171, 174, 196, 200, 214, 219, 243, 246, 264, 269, 294, 296, 318, 328, 341, 358, 385, 394, 432, 446, 454, 458, 512, 527, 576, 579, 582, 603, 606, 616, 803, 813, 892, 912, 948, 964, 978, 996, 1029, 1038, 1090, 1115, 3623, 3637]}, "dispersion_cm-1": {"(ζ, 0, 0)": {"ζ = 0": [0, 0, 0, 95, 96, 110, 126, 133, 136, 155, 159, 176, 180, 197, 199, 211, 222, 257, 269, 276, 300, 309, 327, 340, 348, 352, 383, 396, 431, 458, 460, 463, 515, 518, 576, 588, 589, 599, 600, 616, 804, 819, 893, 913, 954, 956, 993, 1004, 1048, 1066, 1070, 1078, 3624, 3634], "ζ = 1/4*": [37, 46, 76, 92, 96, 112, 115, 141, 144, 153, 167, 179, 182, 193, 199, 212, 232, 250, 263, 276, 289, 302, 324, 339, 350, 355, 386, 399, 430, 445, 457, 479, 508, 518, 572, 585, 589, 601, 603, 618, 804, 819, 892, 915, 949, 963, 994, 1002, 1049, 1062, 1074, 1077, 3625, 3635], "ζ = 1/2": [65, 70, 83, 84, 104, 112, 131, 141, 145, 147, 181, 181, 188, 189, 199, 218, 231, 245, 256, 274, 289, 290, 322, 331, 352, 358, 389, 402, 428, 437, 457, 493, 495, 518, 571, 580, 592, 599, 607, 619, 804, 819, 891, 917, 947, 967, 995, 1000, 1049, 1060, 1076, 1076, 3625, 3637]}, "(0, ζ, 0)": {"ζ = 0": [0, 0, 0, 95, 95, 110, 126, 134, 136, 155, 162, 180, 182, 199, 203, 211, 238, 256, 257, 269, 300, 316, 340, 347, 348, 364, 383, 395, 436, 450, 458, 463, 515, 517, 575, 589, 598, 599, 600, 607, 804, 807, 893, 916, 947, 954, 974, 1004, 1023, 1048, 1066, 1135, 3622, 3634], "ζ = 1/4*": [39, 49, 81, 94, 107, 115, 122, 130, 135, 157, 168, 179, 187, 199, 209, 216, 241, 253, 260, 267, 301, 314, 328, 339, 348, 355, 386, 397, 438, 446, 459, 468, 499, 529, 577, 586, 595, 600, 601, 608, 804, 808, 891, 914, 944, 962, 976, 1004, 1016, 1050, 1067, 1136, 3622, 3634], "ζ = 1/2": [69, 71, 89, 97, 110, 116, 125, 136, 145, 161, 170, 187, 193, 198, 207, 214, 249, 253, 263, 266, 301, 308, 314, 324, 342, 358, 388, 399, 440, 443, 458, 475, 487, 534, 581, 582, 596, 597, 600, 610, 804, 809, 889, 913, 944, 967, 978, 1006, 1009, 1046, 1070, 1137, 3622, 3634]}, "(0, 0, ζ)": {"ζ = 0": [0, 0, 0, 93, 95, 110, 126, 134, 136, 155, 166, 180, 192, 199, 211, 214, 242, 255, 257, 269, 300, 309, 328, 340, 348, 351, 383, 401, 429, 454, 458, 463, 515, 517, 575, 589, 596, 599, 600, 615, 804, 813, 893, 912, 949, 954, 992, 1004, 1036, 1048, 1066, 1102, 3627, 3634], "ζ = 1/4*": [30, 43, 70, 92, 98, 111, 123, 134, 137, 151, 169, 182, 192, 195, 213, 220, 233, 248, 252, 270, 299, 306, 323, 339, 343, 349, 384, 400, 433, 455, 460, 476, 505, 519, 575, 586, 593, 599, 606, 614, 804, 814, 897, 911, 947, 957, 992, 1004, 1029, 1050, 1072, 1100, 3627, 3633], "ζ = 1/2": [41, 63, 94, 94, 99, 116, 117, 141, 143, 149, 166, 179, 183, 202, 209, 222, 230, 243, 244, 270, 301, 302, 319, 336, 340, 348, 386, 397, 437, 460, 460, 484, 508, 510, 579, 580, 595, 597, 609, 613, 804, 816, 903, 908, 947, 958, 992, 1003, 1024, 1050, 1078, 1096, 3628, 3633]}}, "density_of_states": {"bin_width_cm-1": 200, "percent_of_modes": [26, 25, 18, 4, 14, 8, 0, 0, 0, 0, 0, 0, 0, 0, 0, 0, 0, 0, 4]}, "mean_frequency_cm-1": 579, "mean_frequency_by_element_cm-1": {"Zn": 175, "H": 1699, "P": 640, "O": 504}, "debye_temperature_of_the_mean_frequency_K": 1110, "widest_gap_cm-1": 2484, "branch_groups": [{"branches": 26, "range_cm-1": [0, 371], "kinetic_energy_percent": {"O": 48, "Zn": 43}}, {"branches": 2, "range_cm-1": [380, 408], "kinetic_energy_percent": {"O": 78, "Zn": 15}}, {"branches": 6, "range_cm-1": [426, 534], "kinetic_energy_percent": {"O": 88}}, {"branches": 6, "range_cm-1": [567, 625], "kinetic_energy_percent": {"O": 78, "P": 19}}, {"branches": 2, "range_cm-1": [800, 822], "kinetic_energy_percent": {"H": 87, "O": 11}}, {"branches": 2, "range_cm-1": [889, 931], "kinetic_energy_percent": {"H": 74, "O": 24}}, {"branches": 8, "range_cm-1": [941, 1137], "kinetic_energy_percent": {"O": 64, "P": 31}}, {"branches": 2, "range_cm-1": [3621, 3637], "kinetic_energy_percent": {"H": 94}}], "zero_point_energy_meV_per_atom": 107.6, "vibrational_free_energy_meV_per_atom": {"50 K": 107, "100 K": 106, "200 K": 98, "298 K": 84, "600 K": 9, "1000 K": -140}, "vibrational_entropy_J_per_K_mol_atoms": {"50 K": 1.2, "100 K": 4.4, "200 K": 11.0, "298 K": 16.8, "600 K": 29.9, "1000 K": 41.2}, "isochoric_heat_capacity_J_per_K_mol_atoms": {"50 K": 2.6, "100 K": 6.8, "200 K": 12.6, "298 K": 16.2, "600 K": 21.1, "1000 K": 23.0}, "isochoric_specific_heat_at_298_K_J_per_g_K": 0.599, "mean_on_site_force_constant_N_per_m": {"Zn": 163, "H": 274, "P": 992, "O": 352}, "rms_displacement_along_one_axis_at_298_K_Å": {"Zn": 0.094, "H": 0.162, "P": 0.073, "O": 0.094}, "rms_displacement_along_one_axis_at_0_K_Å": {"Zn": 0.044, "H": 0.133, "P": 0.04, "O": 0.057}, "rms_displacement_by_axis_at_298_K_Å": {"Zn": {"a": 0.088, "b": 0.086, "c": 0.105}, "H": {"a": 0.17, "b": 0.169, "c": 0.128}, "P": {"a": 0.075, "b": 0.068, "c": 0.073}, "O": {"a": 0.096, "b": 0.088, "c": 0.095}}}, "structure": {"cell": {"a": 5.539, "b": 5.688, "c": 6.482, "alpha": 77.25, "beta": 77.39, "gamma": 87.05}, "sites": [["Zn", "2i", 0.0276, 0.2371, 0.3101], ["Zn", "2i", 0.3863, 0.7486, 0.0075], ["H", "2i", 0.433, 0.4037, 0.3235], ["P", "2i", 0.1634, 0.2512, 0.7753], ["O", "2i", 0.031, 0.7479, 0.0128], ["O", "2i", 0.0577, 0.1134, 0.6341], ["O", "2i", 0.2246, 0.5098, 0.6499], ["O", "2i", 0.36, 0.3876, 0.2039], ["O", "2i", 0.3997, 0.1208, 0.834]], "relaxed_in": "r²SCAN", "starting_structure": "a measured one from the Crystallography Open Database"}, "measured": ["The measured highest Raman-active phonon that isn't an LO mode is 3446 cm⁻¹, an O–H stretch, by Raman spectroscopy, on a mineral sample (Frost, Spectrochimica Acta Part A: Molecular and Biomolecular Spectroscopy, 2004).", "A measured frequency includes anharmonicity, which a harmonic one leaves out, and a mode that the measurement doesn't see can lie higher."], "ground_state": {"method": "r²SCAN", "program": "dft", "energy_above_hull_meV_per_atom": 0, "magnetic_order": "none"}, "notes_on_the_results": {"notes": ["The optical frequencies at Γ are without the shift of the longitudinal modes, which takes none above the highest.", "The zone's boundary is listed only where a wave doubles the cell. The softest mode there has 60% of its kinetic energy on Zn and 29% on O. H moves furthest."]}, "run_times": {"this_property": ["r²SCAN single point, 55 runs (18 atoms, 4×4×4 k-mesh): 15 to 23 s each on 4 vCPUs (AMD EPYC), summing to 17 min.", "r²SCAN single point, 189 runs (36 atoms, 32 k-points): 9 to 26 s each on 16 vCPUs, summing to 37 min.", "r²SCAN DFPT permittivity and Born charges with their ground state (18 atoms, 48 k-points, further k-points of its own for the field's response): 19 s on 16 vCPUs (AMD EPYC).", "phonopy, phonon spectrum and thermal properties from given force constants (18 atoms): 8 s on 4 vCPUs (AMD EPYC).", "phonopy, phonon density of states from given force constants (18 atoms): 4 s on 4 vCPUs (AMD EPYC).", "phonopy, phonon dispersion from given force constants (18 atoms): 1 s on 4 vCPUs (AMD EPYC).", "Together these used 11 vCPU-hours."]}}